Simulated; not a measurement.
{"formula": "GeS2", "space_group": "I4_1/acd", "property": "large polarons", "method": {"name": "r²SCAN+rVV10, by Fröhlich's model and Feynman's solution of it, from the band masses, the Born charges and the vibrations at Γ, with the response to a field in r²SCAN", "program": "dft", "known_error": "In our tests on six simple semiconductors and halides, the electrons' coupling lay within 20% of the value that follows from measurements in five (listed by Devreese, arXiv:cond-mat/0004497) and was half of it in CuCl (whose measured phonon we took from memory), and holes, edges of d or f bands and compounds of Pb, Bi or Po weren't tested."}, "notes": ["Masses are in electron masses, at the polar phonons' energy from each band edge, and α is the Fröhlich coupling. The model leaves out short-range forces, which can trap a carrier whatever its α.", "Here k is in the reciprocal vectors of the cell that is given.", "The remaining notes are on the crystal's structure and ground state.", "The gap in r²SCAN+rVV10 is typically 20 to 30% too narrow, by our tests."], "structure": {"origin_choice": 2, "cell": {"a": 11.046, "c": 18.837}, "sites": [["Ge", "32g", 0.0943, 0.1247, 0.3109], ["S", "16d", 0, 0.25, 0.0137], ["S", "16e", 0.2125, 0, 0.25], ["S", "32g", 0.0307, 0.0136, 0.8759]], "relaxed_in": "r²SCAN+rVV10", "starting_structure": "a calculated one from the Materials Project"}, "values": {"electron_frohlich_coupling": 0.671, "electron_polaron_binding_meV": 28, "electron_polaron_mass_m_e": 0.81, "hole_frohlich_coupling": 1.31, "hole_polaron_binding_meV": 55, "hole_polaron_mass_m_e": 3.3, "mean_longitudinal_polar_phonon_meV": 41}, "ground_state": {"method": "r²SCAN+rVV10", "program": "dft", "energy_above_hull_meV_per_atom": 0, "magnetic_order": "none"}, "notes_on_the_results": {"notes": ["ε∞ is 5.05 and ε₀ is 6.55, and 1/ε∞ − 1/ε₀, as a mean over directions, is 0.0452. The longitudinal polar modes that screen most lie between 18 and 54 meV. One mean stands for them only roughly.", "Electrons, at a point near k = (0, 0, 0.33): the conductivity mass is 0.72, and α uses ⟨√m⟩² = 0.63. Summed over the polar modes, α is 0.67, and with a mean phonon of 41 meV the length √(ħ/2mω) is 12.1 Å. The polaron is bound by 27.7 meV, and its mass is 0.81.", "Holes, at Γ: the conductivity mass is 2.6, and α uses ⟨√m⟩² = 2.4, over 2 bands. Summed over the polar modes, α is 1.31, and with a mean phonon of 41 meV the length √(ħ/2mω) is 6.2 Å. The polaron is bound by 54.8 meV, and its mass is 3.3. By direction and band, the masses run from about 1.3 to 14 or more, so one mass stands for them only roughly.", "Each band within 0.12 eV of an edge is calculated out to 0.4 Å⁻¹ from it, and interpolated smoothly between the calculated directions. The conductivity mass is from the carriers' mean squared speed in those bands, by Boltzmann's weights. Their kT is set to two fifths of the phonons' energy, so that a parabolic band's current would be carried at that energy.", "For the coupling and the range of masses, a band is taken as a parabola in each direction, which understates α and the polaron's mass where it flattens further out. Where it doesn't reach the phonons' energy, the parabola is fitted where it comes nearest to that, and is rough. In the coupling, a split-off band counts by its Boltzmann factor at 300 K, or is left out if it's over 0.04 eV away and flat in some direction. A polaron's mass is the conductivity mass times the factor that Feynman's whole solution gives for the ellipsoid that best fits its band."]}, "run_times": {"this_property": ["r²SCAN+rVV10 finite-difference Γ-point phonons with their ground state (48 atoms, 16 k-points): 5.2 min on 16 vCPUs (AMD EPYC).", "r²SCAN DFPT permittivity and Born charges with their ground state (48 atoms, 16 k-points, further k-points of its own for the field's response): 49 s on 16 vCPUs (AMD EPYC).", "r²SCAN+rVV10 single point with band energies, 3 runs (48 atoms, 2×2×2 k-mesh): from 9 s (bands at 1 k-point) to 53 s (bands at 50 k-points) on 16 vCPUs (AMD EPYC), summing to 1.8 min.", "r²SCAN+rVV10 single point with band energies (48 atoms, 2×2×2 k-mesh, bands at 169 k-points): 2.0 min on 16 vCPUs (Intel Xeon).", "Together these used 2.6 vCPU-hours."]}}